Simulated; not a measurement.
{"formula": "C12H10Li2O6", "space_group": "C2/c", "property": "phonon spectrum", "method": {"name": "harmonic phonons by finite displacements in r²SCAN+rVV10", "program": "The DFT code for the forces and phonopy 4.13 for the interpolation, with our own scripts for the force constants and sums", "known_error": "In our tests of r²SCAN on insulators without moments, the highest optical frequency at Γ, without any longitudinal shift, was typically 1.3% from the measured one (91 crystals) and the entropy at 298 K 1.2% (62), with nine in ten within about 6 and 4%, but one soft polar mode was 30% too low."}, "notes": ["The force constants are from frozen waves at 6 distinct wavevectors, on a superlattice that is at least 13 Å across.", "The LO–TO splitting is from Born charges and ε∞ found by perturbation theory with r²SCAN.", "The optical frequencies at Γ are without the shift of the longitudinal modes.", "The sums over the modes are given whether or not the crystal survives to each temperature, and leave out anharmonicity and thermal expansion.", "An instability between the calculated wavevectors could be missed, as could a weak one to a uniform strain.", "The Debye temperature is that of a Debye spectrum with the same mean frequency, and can lie far from the usual one, which rests on the sound waves.", "The dispersion's lines are in the reciprocal axes of the conventional cell, and run from Γ up to the wave that doubles the primitive cell. A point with * is interpolated, which is least sure for the lowest branches, and can make a real mode imaginary. At ζ = 0 the longitudinal modes have their shift for that direction. Only the lowest and the highest modes are listed, and … stands for the rest.", "A negative frequency is an imaginary one.", "Wavevectors q are in the reciprocal axes of the conventional cell.", "The remaining notes are on the crystal's structure and ground state.", "The gap in r²SCAN+rVV10 is typically 20 to 30% too narrow, by our tests."], "caution": "Some of these results are doubtful; see the notes after them.", "structure": {"cell": {"a": 23.39, "b": 6.6, "c": 7.466, "beta": 91.17}, "sites": [["Li", "8f", 0.0316, 0.1888, 0.4018], ["H", "8f", 0.0587, 0.4623, 0.6408], ["H", "8f", 0.0619, 0.2401, 0.7136], ["H", "8f", 0.1423, 0.3242, 0.3298], ["H", "8f", 0.1584, 0.1277, 0.7851], ["H", "8f", 0.2469, 0.3748, 0.3544], ["C", "8f", 0.0813, 0.1859, 0.0398], ["C", "8f", 0.1442, 0.2225, 0.054], ["C", "8f", 0.1692, 0.2952, 0.2161], ["C", "8f", 0.1779, 0.1827, 0.9087], ["C", "8f", 0.2272, 0.3233, 0.2298], ["C", "8f", 0.2374, 0.2143, 0.918], ["O", "8f", 0.0495, 0.2633, 0.1577], ["O", "8f", 0.0638, 0.3217, 0.6049], ["O", "8f", 0.0615, 0.0826, 0.911]], "relaxed_in": "r²SCAN+rVV10", "starting_structure": "a measured one from the Crystallography Open Database"}, "values": {"has_imaginary_modes": null, "highest_frequency_cm-1": 3592, "optical_frequencies_at_gamma_cm-1": [44, 51, 62, 67, 79, 81, 97, 102, 104, 104, 104, 110, 124, 139, 139, 144, 157, 160, 165, 166, 188, 191, 195, 198, 203, 204, 216, 219, 222, 228, 232, 253, 255, 258, 260, 295, 298, 298, 336, 337, 337, 365, 371, 380, 385, 406, 408, 408, 423, 424, 425, 471, 479, 487, 492, 493, 501, 518, 519, 529, 531, 542, 543, 547, 549, 561, 562, 572, 573, 596, 600, 607, 612, 625, 642, 644, 654, 655, 659, 673, 679, 686, 704, 704, 722, 773, 783, 793, 795, 796, 796, 800, 803, 813, 822, 851, 854, 864, 866, 874, 875, 932, 936, 941, 942, 945, 947, 979, 981, 998, 999, 1001, 1001, 1122, 1124, 1136, 1137, 1169, 1170, 1172, 1174, 1240, 1241, 1263, 1264, 1289, 1289, 1356, 1359, 1393, 1395, 1402, 1410, 1419, 1420, 1422, 1424, 1425, 1452, 1501, 1504, 1514, 1520, 1553, 1558, 1562, 1601, 1604, 1604, 1627, 1630, 1654, 1654, 1658, 1666, 1674, 1679, 3159, 3160, 3160, 3160, 3175, 3175, 3176, 3176, 3184, 3184, 3184, 3184, 3501, 3504, 3504, 3504, 3545, 3546, 3561, 3565], "highest_longitudinal_frequency_at_gamma_cm-1": 3590, "frequencies_at_zone_boundary_cm-1": {"q = (1, 0, 0)": [8, 15, 18, 40, 49, 68, 69, 80, 86, 90, 100, 109, 116, 117, 118, 129, 133, 136, 139, 154, 165, 166, 168, 181, 191, 195, 196, 198, 204, 218, 222, 224, 236, 240, 249, 250, 258, 264, 290, 290, 308, 315, 338, 344, 351, 352, 372, 377, 409, 422, 423, 437, 452, 457, 457, 461, 487, 491, 491, 498, 517, 519, 530, 531, 544, 546, 548, 553, 563, 566, 573, 575, 600, 601, 614, 623, 632, 644, 645, 655, 660, 670, 670, 674, 689, 703, 708, 722, 774, 783, 793, 795, 799, 800, 802, 803, 813, 822, 851, 854, 864, 864, 874, 875, 932, 936, 941, 942, 946, 946, 979, 982, 998, 999, 1001, 1001, 1123, 1124, 1135, 1138, 1169, 1170, 1172, 1174, 1240, 1243, 1263, 1264, 1289, 1289, 1357, 1359, 1391, 1406, 1409, 1410, 1420, 1422, 1424, 1425, 1451, 1455, 1501, 1504, 1518, 1519, 1539, 1570, 1576, 1580, 1601, 1617, 1627, 1629, 1654, 1655, 1658, 1666, 1673, 1680, 3159, 3160, 3160, 3160, 3176, 3176, 3176, 3176, 3184, 3184, 3184, 3184, 3501, 3504, 3504, 3505, 3545, 3546, 3559, 3567], "q = (1/2, 1/2, 0)": [33, 40, 42, 57, 61, 74, 84, 86, 87, 91, 99, 104, 108, 111, 114, 123, 128, 129, 141, 145, 151, 154, 164, 166, 182, 195, 198, 198, 210, 211, 217, 230, 237, 249, 253, 255, 261, 265, 284, 292, 309, 320, 332, 345, 348, 370, 377, 382, 413, 413, 416, 418, 436, 451, 463, 485, 491, 493, 496, 498, 517, 519, 530, 531, 539, 543, 546, 550, 560, 565, 570, 577, 600, 603, 610, 616, 625, 644, 645, 657, 658, 664, 669, 685, 690, 699, 715, 720, 778, 778, 794, 795, 799, 799, 801, 803, 821, 822, 853, 853, 865, 866, 874, 874, 934, 934, 942, 942, 946, 946, 980, 980, 999, 999, 1001, 1001, 1123, 1123, 1136, 1136, 1169, 1169, 1172, 1172, 1241, 1241, 1263, 1264, 1289, 1289, 1358, 1358, 1396, 1396, 1408, 1409, 1420, 1422, 1424, 1424, 1427, 1431, 1502, 1502, 1519, 1519, 1554, 1563, 1580, 1588, 1606, 1612, 1628, 1631, 1654, 1655, 1658, 1666, 1671, 1676, 3159, 3160, 3160, 3160, 3176, 3176, 3176, 3176, 3184, 3184, 3184, 3184, 3497, 3498, 3508, 3511, 3545, 3547, 3567, 3591], "q = (1/2, 1/2, 1/2)": [34, 53, 57, 70, 75, 80, 85, 86, 95, 98, 100, 104, 110, 110, 120, 123, 126, 127, 137, 140, 144, 151, 175, 180, 189, 196, 198, 204, 209, 209, 215, 227, 228, 239, 250, 251, 256, 258, 284, 296, 308, 323, 336, 345, 346, 367, 377, 382, 409, 411, 413, 419, 436, 451, 465, 481, 489, 496, 497, 497, 519, 519, 530, 531, 543, 544, 550, 554, 558, 558, 572, 574, 601, 602, 608, 610, 639, 645, 647, 654, 657, 663, 668, 676, 699, 704, 717, 720, 772, 772, 795, 796, 799, 801, 801, 804, 818, 819, 857, 858, 865, 866, 870, 870, 934, 934, 942, 942, 946, 947, 979, 979, 997, 997, 1004, 1004, 1123, 1123, 1137, 1137, 1167, 1168, 1173, 1173, 1240, 1241, 1264, 1264, 1288, 1288, 1359, 1359, 1392, 1400, 1405, 1409, 1421, 1422, 1422, 1423, 1426, 1428, 1501, 1502, 1519, 1520, 1565, 1574, 1578, 1591, 1606, 1612, 1627, 1630, 1654, 1655, 1664, 1665, 1671, 1671, 3160, 3160, 3160, 3160, 3176, 3176, 3176, 3176, 3184, 3184, 3184, 3184, 3502, 3503, 3505, 3506, 3555, 3557, 3566, 3570], "q = (0, 0, 1/2)": [45, 45, 51, 51, 65, 65, 81, 81, 87, 87, 95, 95, 106, 106, 119, 119, 136, 136, 151, 151, 163, 163, 173, 173, 197, 197, 205, 205, 208, 208, 222, 222, 230, 230, 250, 250, 255, 255, 293, 293, 323, 323, 338, 338, 367, 367, 388, 388, 407, 407, 413, 413, 424, 424, 476, 476, 492, 492, 497, 497, 523, 523, 530, 530, 539, 539, 556, 556, 559, 559, 573, 573, 596, 596, 606, 606, 639, 639, 648, 648, 658, 658, 676, 676, 696, 696, 715, 715, 773, 773, 794, 794, 796, 796, 801, 801, 820, 820, 858, 858, 865, 865, 871, 871, 932, 932, 942, 942, 946, 946, 979, 979, 996, 996, 1004, 1004, 1123, 1123, 1137, 1137, 1168, 1168, 1173, 1173, 1241, 1241, 1264, 1264, 1288, 1288, 1358, 1358, 1394, 1394, 1408, 1408, 1420, 1420, 1424, 1424, 1429, 1429, 1502, 1502, 1520, 1520, 1563, 1563, 1594, 1594, 1606, 1606, 1630, 1630, 1655, 1655, 1667, 1667, 1672, 1672, 3160, 3160, 3160, 3160, 3176, 3176, 3176, 3176, 3184, 3184, 3184, 3184, 3504, 3504, 3509, 3509, 3555, 3555, 3557, 3557], "q = (1, 0, 1/2)": [48, 48, 59, 59, 71, 71, 76, 76, 86, 86, 101, 101, 108, 108, 126, 126, 135, 135, 157, 157, 162, 162, 164, 164, 191, 191, 206, 206, 212, 212, 222, 222, 228, 228, 248, 248, 265, 265, 287, 287, 309, 309, 342, 342, 354, 354, 373, 373, 414, 414, 429, 429, 454, 454, 460, 460, 489, 489, 497, 497, 519, 519, 532, 532, 547, 547, 555, 555, 557, 557, 572, 572, 599, 599, 604, 604, 642, 642, 653, 653, 657, 657, 670, 670, 694, 694, 714, 714, 773, 773, 794, 794, 801, 801, 803, 803, 819, 819, 858, 858, 864, 864, 870, 870, 932, 932, 942, 942, 946, 946, 979, 979, 996, 996, 1004, 1004, 1123, 1123, 1137, 1137, 1168, 1168, 1173, 1173, 1241, 1241, 1264, 1264, 1288, 1288, 1358, 1358, 1396, 1396, 1410, 1410, 1423, 1423, 1424, 1424, 1427, 1427, 1502, 1502, 1519, 1519, 1573, 1573, 1579, 1579, 1612, 1612, 1628, 1628, 1655, 1655, 1666, 1666, 1673, 1673, 3160, 3160, 3160, 3160, 3176, 3176, 3176, 3176, 3184, 3184, 3184, 3184, 3504, 3504, 3508, 3508, 3553, 3553, 3559, 3559]}, "dispersion_cm-1": {"(ζ, 0, 0)": {"ζ = 0": [0, 0, 0, 44, 51, 62, 67, 79, 81, 97, 102, 104, 104, 105, 111, 125, 139, "…", 3505, 3545, 3546, 3561, 3565], "ζ = 1/2*": [-3, 10, 32, 51, 51, 66, 71, 74, 81, 92, 94, 104, 105, 113, 120, "…", 3505, 3545, 3546, 3560, 3566], "ζ = 1": [8, 15, 18, 40, 49, 68, 69, 80, 86, 90, 100, 109, 116, 117, 118, "…", 3505, 3545, 3546, 3559, 3567]}, "(0, ζ, 0)": {"ζ = 0": [0, 0, 0, 44, 52, 62, 67, 79, 81, 97, 102, 104, 104, 104, 110, 124, 139, "…", 3505, 3505, 3545, 3546, 3561, 3590], "ζ = 1/2*": [27, 35, 38, 46, 59, 85, 85, 86, 88, 95, 103, 103, 107, 111, 112, 121, "…", 3511, 3545, 3547, 3567, 3591], "ζ = 1": [8, 15, 18, 40, 49, 68, 69, 80, 86, 90, 100, 109, 116, 117, 118, "…", 3505, 3545, 3546, 3559, 3567]}, "(0, 0, ζ)": {"ζ = 0": [0, 0, 0, 44, 51, 62, 67, 79, 81, 97, 102, 104, 104, 104, 111, 124, 139, "…", 3515, 3546, 3549, 3561, 3565], "ζ = 1/4*": [22, 24, 46, 55, 57, 67, 68, 77, 91, 96, 98, 99, 101, 108, 109, "…", 3513, 3550, 3551, 3560, 3563], "ζ = 1/2": [45, 45, 51, 51, 65, 65, 81, 81, 87, 87, 95, 95, 106, 106, 119, 119, 136, 136, 151, 151, 163, 163, 173, 173, 197, 197, 205, 205, 208, 208, "…", 3184, 3184, 3504, 3504, 3509, 3509, 3555, 3555, 3557, 3557]}}, "density_of_states": {"bin_width_cm-1": 200, "percent_of_modes": [15, 12, 14, 12, 11, 6, 5, 9, 6, 0, 0, 0, 0, 0, 0, 7, 0, 4]}, "mean_frequency_cm-1": 1028, "mean_frequency_by_element_cm-1": {"Li": 412, "H": 1665, "C": 889, "O": 451}, "debye_temperature_of_the_mean_frequency_K": 1973, "widest_gap_cm-1": 1479, "branch_groups": [{"branches": 38, "range_cm-1": [0, 274], "kinetic_energy_percent": {"O": 55, "C": 34}}, {"branches": 10, "range_cm-1": [284, 389], "kinetic_energy_percent": {"Li": 35, "C": 32, "O": 28}}, {"branches": 12, "range_cm-1": [402, 506], "kinetic_energy_percent": {"C": 43, "Li": 25, "O": 16, "H": 16}}, {"branches": 12, "range_cm-1": [517, 587], "kinetic_energy_percent": {"C": 32, "Li": 26, "H": 25, "O": 17}}, {"branches": 16, "range_cm-1": [596, 729], "kinetic_energy_percent": {"H": 56, "C": 32}}, {"branches": 2, "range_cm-1": [771, 783], "kinetic_energy_percent": {"C": 61, "H": 33}}, {"branches": 6, "range_cm-1": [793, 804], "kinetic_energy_percent": {"C": 62, "O": 21, "H": 16}}, {"branches": 2, "range_cm-1": [813, 824], "kinetic_energy_percent": {"C": 64, "H": 25, "O": 10}}, {"branches": 6, "range_cm-1": [851, 875], "kinetic_energy_percent": {"C": 48, "H": 37, "O": 15}}, {"branches": 6, "range_cm-1": [932, 947], "kinetic_energy_percent": {"C": 52, "H": 43}}, {"branches": 2, "range_cm-1": [979, 982], "kinetic_energy_percent": {"C": 74, "H": 21}}, {"branches": 4, "range_cm-1": [996, 1004], "kinetic_energy_percent": {"H": 75, "C": 25}}, {"branches": 2, "range_cm-1": [1122, 1124], "kinetic_energy_percent": {"H": 46, "C": 45}}, {"branches": 2, "range_cm-1": [1135, 1138], "kinetic_energy_percent": {"C": 50, "H": 37, "O": 13}}, {"branches": 4, "range_cm-1": [1167, 1174], "kinetic_energy_percent": {"H": 77, "C": 21}}, {"branches": 2, "range_cm-1": [1240, 1243], "kinetic_energy_percent": {"C": 74, "H": 20}}, {"branches": 2, "range_cm-1": [1263, 1264], "kinetic_energy_percent": {"H": 63, "C": 33}}, {"branches": 2, "range_cm-1": [1288, 1289], "kinetic_energy_percent": {"H": 54, "C": 46}}, {"branches": 2, "range_cm-1": [1356, 1359], "kinetic_energy_percent": {"C": 55, "H": 44}}, {"branches": 4, "range_cm-1": [1391, 1412], "kinetic_energy_percent": {"C": 74, "O": 19}}, {"branches": 6, "range_cm-1": [1419, 1455], "kinetic_energy_percent": {"C": 81}}, {"branches": 2, "range_cm-1": [1501, 1504], "kinetic_energy_percent": {"C": 67, "H": 32}}, {"branches": 2, "range_cm-1": [1514, 1521], "kinetic_energy_percent": {"C": 76, "H": 19}}, {"branches": 6, "range_cm-1": [1539, 1618], "kinetic_energy_percent": {"C": 80, "O": 16}}, {"branches": 2, "range_cm-1": [1627, 1634], "kinetic_energy_percent": {"C": 88}}, {"branches": 6, "range_cm-1": [1654, 1680], "kinetic_energy_percent": {"H": 64, "C": 32}}, {"branches": 4, "range_cm-1": [3159, 3160], "kinetic_energy_percent": {"H": 92}}, {"branches": 4, "range_cm-1": [3175, 3176], "kinetic_energy_percent": {"H": 91}}, {"branches": 4, "range_cm-1": [3184, 3185], "kinetic_energy_percent": {"H": 92}}, {"branches": 4, "range_cm-1": [3497, 3515], "kinetic_energy_percent": {"H": 96}}, {"branches": 4, "range_cm-1": [3545, 3592], "kinetic_energy_percent": {"H": 93}}], "zero_point_energy_meV_per_atom": 191.3, "vibrational_free_energy_meV_per_atom": {"50 K": 191, "100 K": 190, "200 K": 185, "298 K": 176, "600 K": 127, "1000 K": 23}, "vibrational_entropy_J_per_K_mol_atoms": {"50 K": 1.1, "100 K": 3.0, "200 K": 7.0, "298 K": 10.6, "600 K": 20.1, "1000 K": 29.5}, "isochoric_heat_capacity_J_per_K_mol_atoms": {"50 K": 1.8, "100 K": 4.0, "200 K": 7.6, "298 K": 10.6, "600 K": 16.6, "1000 K": 20.1}, "isochoric_specific_heat_at_298_K_J_per_g_K": 1.21, "mean_on_site_force_constant_N_per_m": {"Li": 78, "H": 245, "C": 796, "O": 462}, "rms_displacement_along_one_axis_at_298_K_Å": null, "rms_displacement_along_one_axis_at_0_K_Å": null, "rms_displacement_by_axis_at_298_K_Å": null}, "ground_state": {"method": "r²SCAN+rVV10", "program": "dft", "energy_above_hull_meV_per_atom": 117, "magnetic_order": "none"}, "notes_on_the_results": {"notes": ["The mode of 8 cm⁻¹ at the zone-boundary point q = (1, 0, 0) is within the calculation's noise of zero, and so might be imaginary.", "The zone's boundary is listed only where a wave doubles the cell. The softest mode there has 64% of its kinetic energy on O and 25% on C, and moves the atoms mostly along b.", "A mode at Γ or on the zone's boundary is too soft, beside the calculation's noise, to be sure of its frequency or that it's real, so the displacements are unsettled and may be far off, and the sums at 50 to 200 K are less sure than the rest."]}, "run_times": {"this_property": ["r²SCAN+rVV10 single point, 409 runs: from 10 s (60 atoms, 48 k-points) to 89 s (120 atoms, 24 k-points) on 16 vCPUs, summing to 4.5 h.", "r²SCAN DFPT permittivity and Born charges with their ground state (60 atoms, 32 k-points, further k-points of its own for the field's response): 41 s on 16 vCPUs (Intel Xeon).", "phonopy, phonon spectrum and thermal properties from given force constants (60 atoms): 98 s on 4 vCPUs (Intel Xeon).", "phonopy, phonon density of states from given force constants (60 atoms): 26 s on 4 vCPUs (Intel Xeon).", "phonopy, phonon dispersion from given force constants (60 atoms): 4 s on 4 vCPUs (Intel Xeon).", "Together these used 72 vCPU-hours."]}}